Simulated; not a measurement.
{"formula": "Au2HfBr6", "space_group": "C2/c", "property": "orbital make-up of the electronic states", "method": {"name": "r²SCAN+rVV10, with Löwdin's projections of the states", "program": "our DFT code", "known_error": "In our tests on 61 crystals, our DFT code and VASP agreed within 0.05 eV on a centre and 1 point on a share nine times in ten, but another choice of orbitals often changes a share by 10 to 60% of itself, and typically moves a centre by 0.1 eV, or by 0.3 for an early metal's d and 0.7 for a metal's p."}, "notes": ["Our DFT code projects the states on free atoms' orbitals, made orthogonal by Löwdin's method, and our own script averages over energy, so counts and shares are approximate.", "A shell's centre is the mean energy of the middle 80% of its filled states, over all its element's atoms, and its marks are the means around their 10% and 90% points. Its count includes its share of the bonds, so a formally empty shell has one too.", "Energies are from the valence-band top, and states are counted down to −12 eV, or −17 for Hf 5d and Br 4p. A shell may have gaps between its marks, so its centre is a mean and needn't be a level. Weight in a distant band can pull a mark far out, and the centre too.", "The shares of the highest filled and the lowest empty state are means over any states that are degenerate with them. Those within 0.3 eV can differ, since a flatter band nearby can outweigh that state.", "The rest of the states lies in shells that aren't named, such as most elements' outer s, or in no orbital, as between the atoms. Most metals' empty p shells aren't projected on, so their neighbours' counts and shares take in part of that weight.", "These states are calculated without spin–orbit coupling, which would split Au 5d, Br 4p and Hf 5d.", "The remaining notes are on the crystal's structure and ground state.", "In our tests on compounds of Rh, Ir, Pd, Pt or Au with oxygen or a halogen, the gap in r²SCAN+rVV10 was typically 30 to 50% narrower than HSE06's, which may itself be too wide.", "With spin–orbit coupling a gap in r²SCAN+rVV10 is usually too narrow, so it needn't be nearer the real one than the gap without."], "caution": "The crystal's structure or ground state is in some doubt; see the notes after the results.", "structure": {"cell": {"a": 13.046, "b": 13.26, "c": 6.392, "beta": 94.43}, "sites": [["Au", "8f", 0.1127, 0.0018, 0.3315], ["Hf", "4e", 0, 0.4056, 0.25], ["Br", "8f", 0.1143, 0.4353, 0.6006], ["Br", "8f", 0.1217, 0.2862, 0.1074], ["Br", "8f", 0.1234, 0.1384, 0.5874]], "relaxed_in": "r²SCAN+rVV10", "starting_structure": "a calculated one from the Alexandria database"}, "values": {"filled_shells": {"Au 5d": {"electrons_per_atom": 9.7, "centre_eV": -2.41, "lower_mark_eV": -4.5, "upper_mark_eV": -0.9}, "Hf 5d": {"electrons_per_atom": 2.5, "centre_eV": null, "lower_mark_eV": null, "upper_mark_eV": -2.2}, "Br 4p": {"electrons_per_atom": 5.3, "centre_eV": -3.02, "lower_mark_eV": -5.0, "upper_mark_eV": -1.3}}, "shares_within_0.3_eV_of_the_valence_band_top_percent": {"Au 5d": 51, "Br 4p": 34, "Hf 5d": 1, "the rest": 14}, "shares_within_0.3_eV_of_the_conduction_band_bottom_percent": {"Hf 5d": 72, "Br 4p": 21, "the rest": 7}, "shares_of_the_highest_filled_state_percent": {"Au 5d": 53, "Br 4p": 32, "the rest": 14}, "shares_of_the_lowest_empty_state_percent": {"Hf 5d": 70, "Br 4p": 22, "the rest": 8}}, "ground_state": {"method": "r²SCAN+rVV10", "program": "our DFT code", "energy_above_hull_meV_per_atom": 44, "magnetic_order": "none"}, "notes_on_the_results": {"notes": ["Part of Hf 5d lies far down, among the s bands, which pull its lower mark down to −12.8 eV, and can pull its centre too, which comes out at −4.32 eV, so neither is given as a value.", "The remaining notes are on the crystal's structure and ground state.", "The crystal's relaxation moved far from the starting structure."]}, "run_times": {"this_property": ["Our DFT code, r²SCAN+rVV10 single point with density of states (18 atoms, 36 k-points, 324-point k-mesh for the density of states): 93 s on 16 vCPUs (Intel Xeon)."]}}